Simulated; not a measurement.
{"formula": "PrTaO4", "space_group": "P2_1/c", "property": "infrared spectrum", "method": {"name": "r²SCAN, from the harmonic vibrations at Γ and the Born charges", "program": "our DFT code", "known_error": "In our tests of r²SCAN on 200 measured infrared and Raman lines of 41 crystals, half of the frequencies were within 1.6% and nine in ten within 7%, soft ones worst, but no intensity was compared with a measurement; none of those tests used our PAW files with 4f in the core."}, "notes": ["By symmetry, the optical modes are 18Ag + 18Bg, seen in Raman spectra alone; and 17Au + 16Bu, seen in infrared spectra alone.", "Only a few kinds of bond are examined in naming a mode's motion, so it may also stretch others.", "The lines are at their harmonic, transverse frequencies. Stability away from Γ wasn't calculated. Intensities are areas, averaged over directions and for a mole of the formula as it's written. A relative one has the largest as 100, and is null where symmetry forbids the line. Brackets give the direction of the field that is absorbed. Only the main shares of the kinetic energy are given.", "The values leave out spin–orbit coupling.", "The remaining notes are on the crystal's structure and ground state.", "A real form can lie above another if it is made at high pressure or temperature. DFT can also misrank two forms, as r²SCAN puts rutile above anatase, and hcp Co above bcc.", "Pr is calculated as trivalent, with its 4f electrons held in the core, so their moment and levels are left out. Its PAW file is pslibrary's, regenerated with an added f projector that was set by agreement with VASP.", "Pr's filled 4f level can really lie above the anions' bands, and narrow the gap greatly.", "The gap in r²SCAN is usually too narrow, unless a real 4f level lies inside it.", "The ground state's values with spin–orbit coupling are our DFT code's without it, plus the changes that VASP finds in r²SCAN, since our DFT code can't add it with our PAW files that hold 4f electrons in the core."], "caution": "Some of these results are doubtful; see the notes after them.", "values": {"infrared_active_lines": 33, "strongest_line_cm-1": 304, "its_intensity_km_per_mol": 908, "total_intensity_km_per_mol": 8359, "highest_polar_longitudinal_frequency_cm-1": 844, "lines": [{"frequency_cm-1": 41, "symmetry": "Ag", "relative_intensity": null, "raman_active": true, "kinetic_energy": "Ta 93%"}, {"frequency_cm-1": 53, "symmetry": "Bg", "relative_intensity": null, "raman_active": true, "kinetic_energy": "Pr 65%, Ta 28%"}, {"frequency_cm-1": 74, "symmetry": "Au (∥ b)", "relative_intensity": 0, "raman_active": false, "kinetic_energy": "Pr 83%"}, {"frequency_cm-1": 77, "symmetry": "Bu (⊥ b)", "relative_intensity": 50, "raman_active": false, "kinetic_energy": "Ta 56%, Pr 32%"}, {"frequency_cm-1": 93, "symmetry": "Bg", "relative_intensity": null, "raman_active": true, "kinetic_energy": "Ta 53%, Pr 24%, O 23%"}, {"frequency_cm-1": 98, "symmetry": "Ag", "relative_intensity": null, "raman_active": true, "kinetic_energy": "Pr 85%"}, {"frequency_cm-1": 115, "symmetry": "Bu (⊥ b)", "relative_intensity": 38, "raman_active": false, "kinetic_energy": "Pr 53%, O 34%"}, {"frequency_cm-1": 117, "symmetry": "Bg", "relative_intensity": null, "raman_active": true, "kinetic_energy": "Pr 66%, Ta 29%"}, {"frequency_cm-1": 117, "symmetry": "Ag", "relative_intensity": null, "raman_active": true, "kinetic_energy": "Pr 56%, Ta 37%"}, {"frequency_cm-1": 129, "symmetry": "Ag", "relative_intensity": null, "raman_active": true, "kinetic_energy": "Ta 47%, Pr 44%"}, {"frequency_cm-1": 130, "symmetry": "Ag", "relative_intensity": null, "raman_active": true, "kinetic_energy": "Pr 76%, Ta 18%"}, {"frequency_cm-1": 137, "symmetry": "Bu (⊥ b)", "relative_intensity": 4, "raman_active": false, "kinetic_energy": "Pr 95%"}, {"frequency_cm-1": 144, "symmetry": "Au (∥ b)", "relative_intensity": 10, "raman_active": false, "kinetic_energy": "Pr 35%, O 34%, Ta 31%"}, {"frequency_cm-1": 156, "symmetry": "Ag", "relative_intensity": null, "raman_active": true, "kinetic_energy": "Ta 57%, O 27%, Pr 16%"}, {"frequency_cm-1": 160, "symmetry": "Bg", "relative_intensity": null, "raman_active": true, "kinetic_energy": "O 46%, Pr 31%, Ta 23%"}, {"frequency_cm-1": 162, "symmetry": "Au (∥ b)", "relative_intensity": 7, "raman_active": false, "kinetic_energy": "Ta 48%, O 28%, Pr 24%"}, {"frequency_cm-1": 163, "symmetry": "Bu (⊥ b)", "relative_intensity": 45, "raman_active": false, "kinetic_energy": "Ta 52%, O 29%, Pr 19%"}, {"frequency_cm-1": 182, "symmetry": "Bg", "relative_intensity": null, "raman_active": true, "kinetic_energy": "Pr 49%, O 41%"}, {"frequency_cm-1": 184, "symmetry": "Au (∥ b)", "relative_intensity": 1, "raman_active": false, "kinetic_energy": "Pr 72%, O 21%"}, {"frequency_cm-1": 190, "symmetry": "Au (∥ b)", "relative_intensity": 7, "raman_active": false, "kinetic_energy": "Ta 61%, O 26%"}, {"frequency_cm-1": 198, "symmetry": "Bg", "relative_intensity": null, "raman_active": true, "kinetic_energy": "Ta 66%, O 25%"}, {"frequency_cm-1": 199, "symmetry": "Bu (⊥ b)", "relative_intensity": 60, "raman_active": false, "kinetic_energy": "O 60%, Ta 26%"}, {"frequency_cm-1": 208, "symmetry": "Ag", "relative_intensity": null, "raman_active": true, "kinetic_energy": "O 90%"}, {"frequency_cm-1": 219, "symmetry": "Au (∥ b)", "relative_intensity": 2, "raman_active": false, "kinetic_energy": "O 71%, Ta 17%"}, {"frequency_cm-1": 239, "symmetry": "Bg", "relative_intensity": null, "raman_active": true, "kinetic_energy": "O 47%, Pr 29%, Ta 24%"}, {"frequency_cm-1": 260, "symmetry": "Bu (⊥ b)", "relative_intensity": 21, "raman_active": false, "kinetic_energy": "O 90%"}, {"frequency_cm-1": 266, "symmetry": "Ag", "relative_intensity": null, "raman_active": true, "kinetic_energy": "O 92%"}, {"frequency_cm-1": 274, "symmetry": "Au (∥ b)", "relative_intensity": 19, "raman_active": false, "kinetic_energy": "O 41%, Ta 41%, Pr 18%"}, {"frequency_cm-1": 276, "symmetry": "Bg", "relative_intensity": null, "raman_active": true, "kinetic_energy": "O 71%, Pr 17%"}, {"frequency_cm-1": 277, "symmetry": "Au (∥ b)", "relative_intensity": 52, "raman_active": false, "kinetic_energy": "O 89%"}, {"frequency_cm-1": 288, "symmetry": "Ag", "relative_intensity": null, "raman_active": true, "kinetic_energy": "O 94%"}, {"frequency_cm-1": 289, "symmetry": "Bu (⊥ b)", "relative_intensity": 54, "raman_active": false, "kinetic_energy": "O 82%, Ta 16%"}, {"frequency_cm-1": 295, "symmetry": "Bu (⊥ b)", "relative_intensity": 0, "raman_active": false, "kinetic_energy": "O 85%"}, {"frequency_cm-1": 304, "symmetry": "Bu (⊥ b)", "relative_intensity": 100, "raman_active": false, "kinetic_energy": "O 86%"}, {"frequency_cm-1": 311, "symmetry": "Au (∥ b)", "relative_intensity": 99, "raman_active": false, "kinetic_energy": "O 75%, Ta 23%"}, {"frequency_cm-1": 320, "symmetry": "Ag", "relative_intensity": null, "raman_active": true, "kinetic_energy": "O 99%"}, {"frequency_cm-1": 325, "symmetry": "Bg", "relative_intensity": null, "raman_active": true, "kinetic_energy": "O 79%, Ta 17%"}, {"frequency_cm-1": 332, "symmetry": "Au (∥ b)", "relative_intensity": 2, "raman_active": false, "kinetic_energy": "O 97%"}, {"frequency_cm-1": 350, "symmetry": "Bu (⊥ b)", "relative_intensity": 83, "raman_active": false, "kinetic_energy": "O 93%"}, {"frequency_cm-1": 354, "symmetry": "Ag", "relative_intensity": null, "raman_active": true, "kinetic_energy": "O 82%"}, {"frequency_cm-1": 372, "symmetry": "Ag", "relative_intensity": null, "raman_active": true, "kinetic_energy": "O 94%"}, {"frequency_cm-1": 379, "symmetry": "Au (∥ b)", "relative_intensity": 8, "raman_active": false, "kinetic_energy": "O 97%"}, {"frequency_cm-1": 379, "symmetry": "Bg", "relative_intensity": null, "raman_active": true, "kinetic_energy": "O 93%"}, {"frequency_cm-1": 387, "symmetry": "Bg", "relative_intensity": null, "raman_active": true, "kinetic_energy": "O 87%"}, {"frequency_cm-1": 390, "symmetry": "Bu (⊥ b)", "relative_intensity": 13, "raman_active": false, "kinetic_energy": "O 98%"}, {"frequency_cm-1": 410, "symmetry": "Bg", "relative_intensity": null, "raman_active": true, "kinetic_energy": "O 94%"}, {"frequency_cm-1": 435, "symmetry": "Ag", "relative_intensity": null, "raman_active": true, "kinetic_energy": "O 98%"}, {"frequency_cm-1": 439, "symmetry": "Au (∥ b)", "relative_intensity": 30, "raman_active": false, "kinetic_energy": "O 99%"}, {"frequency_cm-1": 440, "symmetry": "Bg", "relative_intensity": null, "raman_active": true, "kinetic_energy": "O 94%"}, {"frequency_cm-1": 461, "symmetry": "Au (∥ b)", "relative_intensity": 16, "raman_active": false, "kinetic_energy": "O 98%"}, {"frequency_cm-1": 462, "symmetry": "Ag", "relative_intensity": null, "raman_active": true, "kinetic_energy": "O 97%"}, {"frequency_cm-1": 479, "symmetry": "Bu (⊥ b)", "relative_intensity": 65, "raman_active": false, "kinetic_energy": "O 98%"}, {"frequency_cm-1": 496, "symmetry": "Bg", "relative_intensity": null, "raman_active": true, "kinetic_energy": "O 97%", "motion": "stretches Ta–O"}, {"frequency_cm-1": 512, "symmetry": "Bu (⊥ b)", "relative_intensity": 13, "raman_active": false, "kinetic_energy": "O 98%", "motion": "stretches Ta–O"}, {"frequency_cm-1": 522, "symmetry": "Ag", "relative_intensity": null, "raman_active": true, "kinetic_energy": "O 99%", "motion": "stretches Ta–O"}, {"frequency_cm-1": 548, "symmetry": "Bg", "relative_intensity": null, "raman_active": true, "kinetic_energy": "O 96%"}, {"frequency_cm-1": 560, "symmetry": "Bu (⊥ b)", "relative_intensity": 43, "raman_active": false, "kinetic_energy": "O 100%", "motion": "stretches Ta–O"}, {"frequency_cm-1": 565, "symmetry": "Ag", "relative_intensity": null, "raman_active": true, "kinetic_energy": "O 100%", "motion": "stretches Ta–O"}, {"frequency_cm-1": 565, "symmetry": "Au (∥ b)", "relative_intensity": 7, "raman_active": false, "kinetic_energy": "O 99%"}, {"frequency_cm-1": 594, "symmetry": "Au (∥ b)", "relative_intensity": 35, "raman_active": false, "kinetic_energy": "O 99%", "motion": "stretches Ta–O"}, {"frequency_cm-1": 615, "symmetry": "Ag", "relative_intensity": null, "raman_active": true, "kinetic_energy": "O 99%", "motion": "stretches Ta–O"}, {"frequency_cm-1": 620, "symmetry": "Bg", "relative_intensity": null, "raman_active": true, "kinetic_energy": "O 100%", "motion": "stretches Ta–O"}, {"frequency_cm-1": 626, "symmetry": "Au (∥ b)", "relative_intensity": 1, "raman_active": false, "kinetic_energy": "O 97%", "motion": "stretches Ta–O"}, {"frequency_cm-1": 631, "symmetry": "Bg", "relative_intensity": null, "raman_active": true, "kinetic_energy": "O 96%", "motion": "stretches Ta–O"}, {"frequency_cm-1": 661, "symmetry": "Bu (⊥ b)", "relative_intensity": 25, "raman_active": false, "kinetic_energy": "O 97%", "motion": "stretches Ta–O"}, {"frequency_cm-1": 745, "symmetry": "Ag", "relative_intensity": null, "raman_active": true, "kinetic_energy": "O 96%", "motion": "stretches Ta–O"}, {"frequency_cm-1": 813, "symmetry": "Bu (⊥ b)", "relative_intensity": 4, "raman_active": false, "kinetic_energy": "O 100%", "motion": "stretches Ta–O"}, {"frequency_cm-1": 836, "symmetry": "Au (∥ b)", "relative_intensity": 4, "raman_active": false, "kinetic_energy": "O 99%", "motion": "stretches Ta–O"}, {"frequency_cm-1": 861, "symmetry": "Bg", "relative_intensity": null, "raman_active": true, "kinetic_energy": "O 100%", "motion": "stretches Ta–O"}]}, "structure": {"cell": {"a": 7.638, "b": 5.536, "c": 7.766, "beta": 100.51}, "sites": [["Pr", "4e", 0.1544, 0.2236, 0.4008], ["Ta", "4e", 0.334, 0.7324, 0.195], ["O", "4e", 0.1176, 0.5161, 0.17], ["O", "4e", 0.1684, 0.5107, 0.6321], ["O", "4e", 0.3336, 0.6562, 0.9457], ["O", "4e", 0.443, 0.0896, 0.7946]], "relaxed_in": "r²SCAN", "starting_structure": "a calculated one from the Materials Project"}, "ground_state": {"method": "r²SCAN", "program": "our DFT code", "energy_above_hull_meV_per_atom": 14, "magnetic_order_without_4f_moments": "none"}, "notes_on_the_results": {"notes": ["The second strongest line, at 311 cm⁻¹, is 99% as strong as the strongest, so a small error could make them change places.", "The Born charges, as means over directions and each element's atoms, are 4.21 for Pr, 7.05 for Ta and −2.82 for O. A line's dipole needn't follow from the mean Born charges, since their principal values run from −5.42 to −1.22 for O.", "The remaining notes are on the crystal's structure and ground state.", "The crystal lies 14 meV per atom above another structure of this formula, one built by analogy with a form of NdTaO₄, in space group P2/c."]}, "run_times": {"this_property": ["Our DFT code, r²SCAN DFPT Γ-point phonons, permittivity and Born charges with their ground state (24 atoms, 32 k-points, 256-point k-mesh for the field's response in a reduced basis): 16 min on 16 vCPUs (AMD EPYC)."]}}